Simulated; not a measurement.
{"material": "β-Al₀.₂₅In₀.₂₅Ga₁.₅O₃/β-Al₀.₇₅Ga₁.₂₅O₃ on β-Ga₂O₃(−201)", "family": "junctions of β-Ga₂O₃'s alloys", "design": {"substrate": "beta-Ga2O3", "face": "-201", "first": "beta-Al0.25In0.25Ga1.5O3", "second": "beta-Al0.75Ga1.25O3"}, "junction": "β-Al₀.₂₅In₀.₂₅Ga₁.₅O₃/β-Al₀.₇₅Ga₁.₂₅O₃ on β-Ga₂O₃(−201)", "structure": "β-gallia", "substrate": "β-Ga₂O₃", "face": "(−201)", "method": {"program": "dft", "version": "0.2.0 for most permittivities and relaxations of superlattices", "settings": "PAW at 520 eV. Each layer is relaxed in r²SCAN as a strained bulk crystal. Its band edges are those of a dielectric-dependent hybrid, which is PBE0 with its share of exact exchange set once to the inverse of the layer's electronic permittivity in r²SCAN. r²SCAN adds the shifts from a finer k-mesh and from spin–orbit coupling. The potentials at the atoms of an r²SCAN superlattice line up the two layers, whose middles are held while the interfaces relax, and the barriers are the mean of its two interfaces'."}, "check_against_measurements": {"summary": "The barrier for electrons was compared with 10 measured junctions of β-(Al,Ga)₂O₃ on β-Ga₂O₃ (Bhuiyan et al., 2020, 2021 and 2023; Wakabayashi et al., 2018), each a valence offset from photoemission plus measured gaps, with up to 52% Al, which was rounded to eighths. Its mean error was 0.07 eV in a value and 0.12 eV in a change between two junctions, but nine of the ten come from one laboratory and are uncertain by 0.15 to 0.2 eV, and four are on (100), which isn't offered here since its calculated value depends by up to 0.2 eV on where the alloy's cell is cut. The barrier for holes, on which the type of alignment rests, failed its check, and the face's effect, alloys with In or more Al, other substrates and the gaps are unchecked.", "properties": {"barrier for electrons": {"bar": "met", "least_change_taken_as_resolved": "0.2 eV"}}, "failed": {"barrier for holes": "an error in a change of 0.133 eV, against a bar of 0.06 and 0.125 for predicting no change"}}, "warnings": "An alloy is one small ordered cell, the interfaces are undoped, and the atoms don't vibrate. Whether a layer could be grown, or would relax its strain, separate or take another structure, is untested.", "definitions": "The barrier for electrons is the second layer's conduction edge less the first's, and that for holes is the first's valence edge less the second's. Of the four methods, the last is the result, and the only one that the check against measurements speaks of. The substrate only sets the lattice in the plane. Strain is positive under tension, against a lattice that in an alloy is interpolated linearly between calculated ones.", "barriers_from_the_first_layer_into_the_second_eV": {"r²SCAN": {"electrons": 0.399, "holes": 0.089}, "HSE06": {"electrons": 0.389, "holes": 0.105}, "dielectric-dependent hybrid": {"electrons": 0.457, "holes": 0.223}, "that hybrid with spin–orbit coupling": {"electrons": 0.457, "holes": 0.223}}, "calculated_alignment": "straddling (type I)", "layers": [{"material": "β-Al₀.₂₅In₀.₂₅Ga₁.₅O₃", "is_an_ordered_model_of_an_alloy": true, "strains_along_the_cell_vectors_in_the_plane_percent": [-1.28, -1.01], "principal_strains_in_the_plane_percent": [-1.28, -1.01], "strain_along_the_growth_percent": 1.0, "mean_bonds_A": {"In–O": 2.131, "Al–O": 1.944, "Ga–O": 2.0, "Ga–O in tetrahedra": 1.842}, "electronic_permittivity_r2scan": 3.69, "share_of_exact_exchange": 0.271, "orbitals_of_the_edges_r2scan": {"valence": {"O 2p": 0.982, "Ga 4p": 0.007, "Ga 3d": 0.006}, "conduction": {"O 2s": 0.305, "O 2p": 0.037, "In 5s": 0.121, "Al 3s": 0.037, "Ga 4s": 0.483, "Ga 4p": 0.015}}, "gap_eV": {"r²SCAN": 2.991, "HSE06": 4.112, "dielectric-dependent hybrid": 5.05, "that hybrid with spin–orbit coupling": 5.051}, "structure_before_relaxing_A": {"symbols": ["O", "O", "O", "O", "O", "O", "O", "O", "O", "O", "O", "O", "In", "Al", "Ga", "Ga", "Ga", "Ga", "Ga", "Ga"], "cell": [[14.736743, 0.0, 0.0], [0.0, 3.039, 0.0], [3.472032, 0.0, 4.743483]], "positions": [[3.302887, 0.0, 1.029336], [10.671259, 1.5195, 1.029336], [13.069028, 0.0, 1.043566], [5.700656, 1.5195, 1.043566], [8.229513, 0.0, 1.257023], [15.597885, 1.5195, 1.257023], [9.979262, 0.0, 3.48646], [2.61089, 1.5195, 3.48646], [5.139747, 0.0, 3.699917], [12.508119, 1.5195, 3.699917], [14.905888, 0.0, 3.714148], [7.537516, 1.5195, 3.714148], [5.031325, 0.0, 0.028461], [12.399697, 1.5195, 0.028461], [13.17745, 0.0, 4.715023], [5.809078, 1.5195, 4.715023], [14.747169, 0.0, 1.826241], [7.378797, 1.5195, 1.826241], [3.461606, 0.0, 2.917242], [10.829978, 1.5195, 2.917242]]}, "structure_after_relaxing_A": {"symbols": ["O", "O", "O", "O", "O", "O", "O", "O", "O", "O", "O", "O", "In", "Al", "Ga", "Ga", "Ga", "Ga", "Ga", "Ga"], "cell": [[14.736743, 0.0, 0.0], [0.0, 3.039, 0.0], [3.438951, 0.0, 4.758218]], "positions": [[3.142966, 0.0, 1.082797], [10.761556, 1.5195, 0.967357], [13.022119, 0.0, 0.982938], [5.770887, 1.5195, 1.218774], [8.31709, 0.0, 1.245027], [15.487959, 1.5195, 1.294077], [10.131412, 0.0, 3.400973], [2.50077, 1.5195, 3.550565], [4.975106, 0.0, 3.77176], [12.589579, 1.5195, 3.683745], [14.933724, 0.0, 3.734277], [7.403017, 1.5195, 3.688176], [5.056869, 0.0, 0.00844], [12.40517, 1.5195, -0.012486], [13.216237, 0.0, 4.727963], [5.628501, 1.5195, 4.768727], [14.64054, 0.0, 1.871549], [7.462175, 1.5195, 1.839308], [3.332753, 0.0, 2.942652], [10.978513, 1.5195, 2.815558]]}}, {"material": "β-Al₀.₇₅Ga₁.₂₅O₃", "is_an_ordered_model_of_an_alloy": true, "strains_along_the_cell_vectors_in_the_plane_percent": [1.42, 1.6], "principal_strains_in_the_plane_percent": [1.42, 1.6], "strain_along_the_growth_percent": -1.12, "mean_bonds_A": {"Al–O": 1.952, "Ga–O": 2.003, "Ga–O in tetrahedra": 1.851}, "electronic_permittivity_r2scan": 3.48, "share_of_exact_exchange": 0.288, "orbitals_of_the_edges_r2scan": {"valence": {"O 2p": 0.984, "Ga 3d": 0.01}, "conduction": {"O 2s": 0.306, "O 2p": 0.051, "Al 3s": 0.138, "Ga 4s": 0.497, "Ga 4p": 0.007}}, "gap_eV": {"r²SCAN": 3.48, "HSE06": 4.606, "dielectric-dependent hybrid": 5.731, "that hybrid with spin–orbit coupling": 5.731}, "structure_before_relaxing_A": {"symbols": ["O", "O", "O", "O", "O", "O", "O", "O", "O", "O", "O", "O", "Al", "Al", "Al", "Ga", "Ga", "Ga", "Ga", "Ga"], "cell": [[14.736743, 0.0, 0.0], [0.0, 3.039, 0.0], [3.354943, 0.0, 4.591424]], "positions": [[3.277479, 0.0, 0.996339], [10.645851, 1.5195, 0.996339], [13.043268, 0.0, 1.010113], [5.674897, 1.5195, 1.010113], [8.198485, 0.0, 1.216727], [15.566856, 1.5195, 1.216727], [9.893202, 0.0, 3.374697], [2.52483, 1.5195, 3.374697], [5.048419, 0.0, 3.581311], [12.41679, 1.5195, 3.581311], [14.814208, 0.0, 3.595085], [7.445836, 1.5195, 3.595085], [5.030622, 0.0, 0.027549], [12.398994, 1.5195, 0.027549], [13.061064, 0.0, 4.563876], [5.692693, 1.5195, 4.563876], [14.70209, 0.0, 1.767698], [7.333718, 1.5195, 1.767698], [3.389597, 0.0, 2.823726], [10.757969, 1.5195, 2.823726]]}, "structure_after_relaxing_A": {"symbols": ["O", "O", "O", "O", "O", "O", "O", "O", "O", "O", "O", "O", "Al", "Al", "Al", "Ga", "Ga", "Ga", "Ga", "Ga"], "cell": [[14.736743, 0.0, 0.0], [0.0, 3.039, 0.0], [3.445136, 0.0, 4.581232]], "positions": [[3.366894, 0.0, 0.989491], [10.685802, 1.5195, 0.977762], [13.026165, -0.0, 0.95332], [5.727219, 1.5195, 0.944212], [8.285823, -0.0, 1.168453], [15.57376, 1.5195, 1.206812], [9.942238, 0.0, 3.404323], [2.515341, 1.5195, 3.410379], [5.099283, 0.0, 3.573707], [12.503908, 1.5195, 3.625281], [14.843493, 0.0, 3.618085], [7.559053, 1.5195, 3.590447], [5.052019, 0.0, 0.01432], [12.354915, 1.5195, 0.018298], [13.170861, 0.0, 4.571819], [5.798531, 1.5195, 4.563366], [14.681985, -0.0, 1.752213], [7.394393, 1.5195, 1.723624], [3.406225, 0.0, 2.856964], [10.83089, 1.5195, 2.849446]]}}], "superlattice": {"thicknesses_A": {"β-Al₀.₂₅In₀.₂₅Ga₁.₅O₃": 14.3, "β-Al₀.₇₅Ga₁.₂₅O₃": 13.7}, "atoms_held": [1, 4, 7, 10, 13, 16, 19, 22, 25, 28, 31, 34, 37, 40, 43, 46, 49, 52, 55, 58, 61, 64, 67, 70, 73, 76, 79, 82, 85, 88, 91, 94, 97, 100, 103, 106, 109, 112, 115, 118], "structure_before_relaxing_A": {"symbols": ["O", "O", "O", "O", "O", "O", "O", "O", "O", "O", "O", "O", "O", "O", "O", "O", "O", "O", "O", "O", "O", "O", "O", "O", "O", "O", "O", "O", "O", "O", "O", "O", "O", "O", "O", "O", "In", "In", "In", "Al", "Al", "Al", "Ga", "Ga", "Ga", "Ga", "Ga", "Ga", "Ga", "Ga", "Ga", "Ga", "Ga", "Ga", "Ga", "Ga", "Ga", "Ga", "Ga", "Ga", "O", "O", "O", "O", "O", "O", "O", "O", "O", "O", "O", "O", "O", "O", "O", "O", "O", "O", "O", "O", "O", "O", "O", "O", "O", "O", "O", "O", "O", "O", "O", "O", "O", "O", "O", "O", "Al", "Al", "Al", "Al", "Al", "Al", "Al", "Al", "Al", "Ga", "Ga", "Ga", "Ga", "Ga", "Ga", "Ga", "Ga", "Ga", "Ga", "Ga", "Ga", "Ga", "Ga", "Ga"], "cell": [[14.736743, 0.0, 0.0], [0.0, 3.039, 0.0], [5.915518, 0.0, 28.01835]], "positions": [[3.142966, 0.0, 1.082797], [6.581917, 0.0, 5.841015], [10.020868, 0.0, 10.599233], [10.761556, 1.5195, 0.967357], [14.200507, 1.5195, 5.725575], [2.902715, 1.5195, 10.483793], [13.022119, 0.0, 0.982938], [1.724327, 0.0, 5.741156], [5.163278, 0.0, 10.499374], [5.770887, 1.5195, 1.218774], [9.209838, 1.5195, 5.976992], [12.648789, 1.5195, 10.73521], [8.31709, 0.0, 1.245027], [11.756041, 0.0, 6.003245], [15.194992, 0.0, 10.761463], [0.751216, 1.5195, 1.294077], [4.190167, 1.5195, 6.052295], [7.629118, 1.5195, 10.810513], [10.131412, 0.0, 3.400973], [13.570363, 0.0, 8.159191], [17.009314, 0.0, 12.917409], [2.50077, 1.5195, 3.550565], [5.939721, 1.5195, 8.308783], [9.378672, 1.5195, 13.067001], [4.975106, 0.0, 3.77176], [8.414057, 0.0, 8.529978], [11.853008, 0.0, 13.288196], [12.589579, 1.5195, 3.683745], [16.02853, 1.5195, 8.441963], [4.730738, 1.5195, 13.200181], [14.933724, 0.0, 3.734277], [3.635932, 0.0, 8.492495], [7.074883, 0.0, 13.250713], [7.403017, 1.5195, 3.688176], [10.841968, 1.5195, 8.446394], [14.280919, 1.5195, 13.204612], [5.056869, 0.0, 0.00844], [8.49582, 0.0, 4.766658], [11.934771, 0.0, 9.524876], [18.320688, 1.5195, 28.005864], [1.107378, 1.5195, 4.745732], [4.546329, 1.5195, 9.50395], [13.216237, 0.0, 4.727963], [16.655188, 0.0, 9.486181], [5.357396, 0.0, 14.244399], [5.628501, 1.5195, 4.768727], [9.067452, 1.5195, 9.526945], [12.506403, 1.5195, 14.285163], [14.64054, 0.0, 1.871549], [3.342748, 0.0, 6.629767], [6.781699, 0.0, 11.387985], [7.462175, 1.5195, 1.839308], [10.901126, 1.5195, 6.597526], [14.340077, 1.5195, 11.355744], [3.332753, 0.0, 2.942652], [6.771704, 0.0, 7.70087], [10.210655, 0.0, 12.459088], [10.978513, 1.5195, 2.815558], [14.417464, 1.5195, 7.573776], [3.119672, 1.5195, 12.331994], [13.683747, 0.0, 15.264145], [17.128883, 0.0, 19.845377], [5.837276, 0.0, 24.426609], [6.265912, 1.5195, 15.252416], [9.711048, 1.5195, 19.833648], [13.156184, 1.5195, 24.41488], [8.606275, 0.0, 15.227974], [12.051411, 0.0, 19.809206], [15.496547, 0.0, 24.390438], [16.044072, 1.5195, 15.218866], [4.752465, 1.5195, 19.800098], [8.197601, 1.5195, 24.38133], [3.865933, 0.0, 15.443107], [7.311069, 0.0, 20.024339], [10.756205, 0.0, 24.605571], [11.15387, 1.5195, 15.481466], [14.599006, 1.5195, 20.062698], [18.044142, 1.5195, 24.64393], [5.522348, 0.0, 17.678977], [8.967484, 0.0, 22.260209], [12.41262, 0.0, 26.841441], [12.832194, 1.5195, 17.685033], [16.27733, 1.5195, 22.266265], [19.722466, 1.5195, 26.847497], [15.416136, 0.0, 17.848361], [18.861272, 0.0, 22.429593], [7.569665, 0.0, 27.010825], [8.084018, 1.5195, 17.899935], [11.529154, 1.5195, 22.481167], [14.97429, 1.5195, 27.062399], [10.423603, 0.0, 17.892739], [13.868739, 0.0, 22.473971], [17.313875, 0.0, 27.055203], [17.875906, 1.5195, 17.865101], [6.584299, 1.5195, 22.446333], [10.029435, 1.5195, 27.027565], [15.368872, 0.0, 14.288974], [4.077265, 0.0, 18.870206], [7.522401, 0.0, 23.451438], [7.935025, 1.5195, 14.292952], [11.380161, 1.5195, 18.874184], [14.825297, 1.5195, 23.455416], [8.750971, 0.0, 18.846473], [12.196107, 0.0, 23.427705], [15.641243, 0.0, 28.008937], [16.115384, 1.5195, 18.83802], [19.56052, 1.5195, 23.419252], [8.268913, 1.5195, 28.000484], [10.262095, 0.0, 16.026867], [13.707231, 0.0, 20.608099], [17.152367, 0.0, 25.189331], [17.711246, 1.5195, 15.998278], [6.419639, 1.5195, 20.57951], [9.864775, 1.5195, 25.160742], [13.723078, 0.0, 17.131618], [17.168214, 0.0, 21.71285], [5.876607, 0.0, 26.294082], [6.411, 1.5195, 17.1241], [9.856136, 1.5195, 21.705332], [13.301272, 1.5195, 26.286564]]}, "structure_after_relaxing_A": {"symbols": ["O", "O", "O", "O", "O", "O", "O", "O", "O", "O", "O", "O", "O", "O", "O", "O", "O", "O", "O", "O", "O", "O", "O", "O", "O", "O", "O", "O", "O", "O", "O", "O", "O", "O", "O", "O", "In", "In", "In", "Al", "Al", "Al", "Ga", "Ga", "Ga", "Ga", "Ga", "Ga", "Ga", "Ga", "Ga", "Ga", "Ga", "Ga", "Ga", "Ga", "Ga", "Ga", "Ga", "Ga", "O", "O", "O", "O", "O", "O", "O", "O", "O", "O", "O", "O", "O", "O", "O", "O", "O", "O", "O", "O", "O", "O", "O", "O", "O", "O", "O", "O", "O", "O", "O", "O", "O", "O", "O", "O", "Al", "Al", "Al", "Al", "Al", "Al", "Al", "Al", "Al", "Ga", "Ga", "Ga", "Ga", "Ga", "Ga", "Ga", "Ga", "Ga", "Ga", "Ga", "Ga", "Ga", "Ga", "Ga"], "cell": [[14.736743, 0.0, 0.0], [0.0, 3.039, 0.0], [5.915518, 0.0, 28.01835]], "positions": [[3.152211, 0.0, 1.126456], [6.581917, 0.0, 5.841015], [10.031161, 0.0, 10.599222], [10.737884, 1.5195, 0.99215], [14.200507, 1.5195, 5.725575], [2.886016, 1.5195, 10.531063], [13.015067, 0.0, 1.016654], [1.724327, 0.0, 5.741156], [5.172462, 0.0, 10.480938], [5.801485, 1.5195, 1.22798], [9.209838, 1.5195, 5.976992], [12.677089, 1.5195, 10.751584], [8.385786, 0.0, 1.251313], [11.756041, 0.0, 6.003245], [15.188339, 0.0, 10.739989], [0.742173, 1.5195, 1.307042], [4.190167, 1.5195, 6.052295], [7.637405, 1.5195, 10.813953], [10.148714, 0.0, 3.427976], [13.570363, 0.0, 8.159191], [16.798592, 0.0, 13.002206], [2.50138, 1.5195, 3.561346], [5.939721, 1.5195, 8.308783], [9.387318, 1.5195, 13.058514], [4.988425, 0.0, 3.782615], [8.414057, 0.0, 8.529978], [11.925032, 0.0, 13.228693], [12.605992, 1.5195, 3.683328], [16.02853, 1.5195, 8.441963], [4.616939, 1.5195, 13.186414], [14.940325, 0.0, 3.744655], [3.635932, 0.0, 8.492495], [7.024354, 0.0, 13.238122], [7.416461, 1.5195, 3.679649], [10.841968, 1.5195, 8.446394], [14.446912, 1.5195, 13.245883], [5.050267, 0.0, 0.034177], [8.49582, 0.0, 4.766658], [11.94861, 0.0, 9.540099], [18.303757, 1.5195, 28.056536], [1.107378, 1.5195, 4.745732], [4.544785, 1.5195, 9.526119], [13.218119, 0.0, 4.740552], [16.655188, 0.0, 9.486181], [5.292265, 0.0, 14.213586], [5.640328, 1.5195, 4.778709], [9.067452, 1.5195, 9.526945], [12.638879, 1.5195, 14.193172], [14.637403, 0.0, 1.896597], [3.342748, 0.0, 6.629767], [6.778961, 0.0, 11.370442], [7.503939, 1.5195, 1.826793], [10.901126, 1.5195, 6.597526], [14.373406, 1.5195, 11.386248], [3.34395, 0.0, 2.981322], [6.771704, 0.0, 7.70087], [10.236348, 0.0, 12.459291], [10.984101, 1.5195, 2.838481], [14.417464, 1.5195, 7.573776], [2.945593, 1.5195, 12.412049], [13.673459, 0.0, 15.217663], [17.128883, 0.0, 19.845377], [5.825306, 0.0, 24.425695], [6.299515, 1.5195, 15.235783], [9.711048, 1.5195, 19.833648], [13.16968, 1.5195, 24.374939], [8.618805, 0.0, 15.19354], [12.051411, 0.0, 19.809206], [15.486247, 0.0, 24.408795], [16.032699, 1.5195, 15.176995], [4.752465, 1.5195, 19.800098], [8.172005, 1.5195, 24.365222], [3.809524, 0.0, 15.441793], [7.311069, 0.0, 20.024339], [10.761977, 0.0, 24.62872], [11.164342, 1.5195, 15.472806], [14.599006, 1.5195, 20.062698], [18.034316, 1.5195, 24.640638], [5.515816, 0.0, 17.665233], [8.967484, 0.0, 22.260209], [12.634666, 0.0, 26.767166], [12.836799, 1.5195, 17.677006], [16.27733, 1.5195, 22.266265], [19.705046, 1.5195, 26.852423], [15.407494, 0.0, 17.831112], [18.861272, 0.0, 22.429593], [7.483682, 0.0, 27.077412], [8.076956, 1.5195, 17.898921], [11.529154, 1.5195, 22.481167], [15.089021, 1.5195, 27.088752], [10.421169, 0.0, 17.884241], [13.868739, 0.0, 22.473971], [17.3665, 0.0, 27.07114], [17.866158, 1.5195, 17.86616], [6.584299, 1.5195, 22.446333], [9.845103, 1.5195, 26.984131], [15.364469, 0.0, 14.247204], [4.077265, 0.0, 18.870206], [7.506003, 0.0, 23.436296], [7.955689, 1.5195, 14.245404], [11.380161, 1.5195, 18.874184], [14.825377, 1.5195, 23.430595], [8.750067, 0.0, 18.835152], [12.196107, 0.0, 23.427705], [15.716899, 0.0, 28.047299], [16.105507, 1.5195, 18.826856], [19.56052, 1.5195, 23.419252], [8.129707, 1.5195, 28.08864], [10.2678, 0.0, 16.004945], [13.707231, 0.0, 20.608099], [17.153018, 0.0, 25.209127], [17.672599, 1.5195, 16.00122], [6.419639, 1.5195, 20.57951], [9.831657, 1.5195, 25.126047], [13.712711, 0.0, 17.08939], [17.168214, 0.0, 21.71285], [5.841415, 0.0, 26.293492], [6.409843, 1.5195, 17.106797], [9.856136, 1.5195, 21.705332], [13.48452, 1.5195, 26.211333]]}}, "run_times": ["r²SCAN relaxation of a strained layer in the DFT code (20 atoms): 108 s on 16 vCPUs (Intel Xeon).", "r²SCAN bands and permittivity of a strained layer in the DFT code (20 atoms): 97 s on 16 vCPUs (Intel Xeon).", "r²SCAN, HSE06, dielectric-dependent hybrid and spin–orbit levels of a strained layer in the DFT code (20 atoms): 80 s on 16 vCPUs (Intel Xeon).", "r²SCAN relaxation of a strained layer in the DFT code (20 atoms): 46 s on 16 vCPUs (Intel Xeon).", "r²SCAN bands and permittivity of a strained layer in the DFT code (20 atoms): 166 s on 16 vCPUs (AMD EPYC).", "r²SCAN, HSE06, dielectric-dependent hybrid and spin–orbit levels of a strained layer in the DFT code (20 atoms): 38 s on 16 vCPUs (AMD EPYC).", "r²SCAN relaxation of the superlattice (120 atoms): 117 s on 16 vCPUs (AMD EPYC)."]}